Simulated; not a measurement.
{"formula": "Sn(SCN)F", "space_group": "Pnma", "property": "surface energy and band edges", "of": {"face": "(0 1 1)", "termination": "Sn, with NF at 0.55 Å beneath it as cut"}, "method": {"name": "r²SCAN+rVV10 on a slab, with HSE06 for the band edges that are marked so", "program": "dft", "known_error": "In our tests on ten faces, ionisation energies were on average 0.4 eV off in HSE06 and 0.8 in r²SCAN, and up to 1.1 and 1.7 too low (MgO), and seven faces' affinities 0.3 and 0.4 eV off on average, and up to 0.9 and 1.2; the surface energy is untested."}, "notes": ["Layers, chains or molecules can stay where the learned potential left them, with forces under the limit, so the outer atoms' moves are unsure.", "The cut breaks 4.2 Sn–F (2.36 Å) bonds per nm², for the two new faces together.", "The slab is bare and stoichiometric. A learned potential (PET-OMat) chose its cut and starting positions, from which r²SCAN+rVV10 relaxed it, with its middle held. A reconstruction may have been missed.", "The values leave out spin–orbit coupling.", "The remaining notes are on the crystal's structure and ground state.", "The gap in r²SCAN+rVV10 is typically 20 to 30% too narrow, by our tests."], "values": {"surface_energy_J_per_m2": 0.21, "ionisation_energy_eV": 5.51, "electron_affinity_eV": 2.55, "ionisation_energy_hse06_eV": 5.79, "electron_affinity_hse06_eV": 2.24, "gap_at_face_eV": 2.96, "tensile_surface_stress_averaged_over_directions_N_per_m": 0.0, "outer_atoms_move_out_from_slab_middle_A": {"Sn": -0.23}}, "structure": {"cell": {"a": 7.601, "b": 4.292, "c": 11.903}, "sites": [["Sn", "4c", 0.1329, 0.25, 0.1013], ["C", "4c", 0.4314, 0.25, 0.8929], ["N", "4c", 0.3145, 0.25, 0.9575], ["S", "4c", 0.0862, 0.25, 0.7002], ["F", "4c", 0.4215, 0.25, 0.5272]], "relaxed_in": "r²SCAN+rVV10", "starting_structure": "a calculated one from the Materials Project", "slab": {"atoms": 100, "thickness_A": 20.2, "surface_cell": {"a": 7.6, "b": 12.65, "gamma": 90.0}}}, "ground_state": {"method": "r²SCAN+rVV10", "program": "dft", "energy_above_hull_meV_per_atom": 247, "magnetic_order": "none"}, "notes_on_the_results": {"notes": ["Another cut of this face gives 0.23 J/m²."]}, "run_times": {"this_property": ["The learned potential PET-OMat, first guess at the structure, which DFT may not use (20 atoms): 9 s on 4 vCPUs (Intel Xeon).", "The learned potential PET-OMat, screening and relaxations of candidate slabs, 3 runs (at most 128 atoms): from 2.0 min (1 face) to 9.6 min (13 faces) on 16 vCPUs (AMD EPYC), summing to 14 min.", "r²SCAN+rVV10 relaxation in a fixed cell (20 atoms, 12 k-points, cell with vacuum, 7 steps): 49 s on 4 vCPUs (Intel Xeon 6975P-C).", "r²SCAN+rVV10 relaxation in a fixed cell, 9 runs (cell with vacuum): from 17 s (40 atoms, 12 k-points, 7 steps) to 2.1 min (100 atoms, 6 k-points, 8 steps) on 16 vCPUs, summing to 11 min.", "r²SCAN+rVV10 single point, 5 runs (20 atoms): from 12 s (45 k-points) to 21 s (15 k-points, cell with vacuum) on 4 vCPUs (Intel Xeon), summing to 87 s.", "r²SCAN+rVV10 single point, 13 runs (cell with vacuum): from 9 s (60 atoms, 2 k-points) to 49 s (100 atoms, 6 k-points) on 16 vCPUs, summing to 5.3 min.", "r²SCAN+rVV10 single point with band energies, 5 runs (cell with vacuum): from 40 s to 1.8 min (both of those: 100 atoms, 6 k-points, bands at 14 k-points) on 16 vCPUs, summing to 5.8 min.", "r²SCAN+rVV10 single point with band energies, 2 runs (20 atoms, 30 k-points, bands at 1 k-point): 13 to 14 s each on 4 vCPUs (Intel Xeon).", "HSE06 single point with band energies (20 atoms, 30 k-points, bands at 3 k-points): 31 s on 16 vCPUs (Intel Xeon).", "HSE06 single point, 5 runs (cell with vacuum): from 9 s (20 atoms, 6 k-points) to 94 s (60 atoms, 2 k-points) on 16 vCPUs, summing to 3.9 min.", "Together these used 11 vCPU-hours.", "These runs were for 5 cuts of its faces together."]}}